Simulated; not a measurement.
{"formula": "PbSn3Te4", "space_group": "Cmmm", "property": "Bader charges", "method": {"name": "r²SCAN+rVV10, with Bader's analysis of the density", "program": "our DFT code", "known_error": "In our tests on over 100 crystals, our DFT code's and VASP's mean charges of an element differed by 0.01 e in the median, and by about 0.3 e at most, in perchlorates, where our DFT code's match a calculation with all the electrons."}, "notes": ["A Bader charge is not an oxidation state: in a salt it's usually smaller, and in an alloy it also counts how the atoms share the space.", "Our own script averages the atoms' charges, and gives any maximum of the density on a bond between two like atoms of a non-metal or metalloid to those atoms.", "The values leave out spin–orbit coupling.", "The remaining notes are on the crystal's structure and ground state.", "Without spin–orbit coupling, the gap in r²SCAN+rVV10 of a compound of Pb, Bi or Po can be far wider than the real one, as it is in PbTe and Bi₂Te₃.", "With spin–orbit coupling a gap in r²SCAN+rVV10 is usually too narrow, so it needn't be nearer the real one than the gap without."], "values": {"mean_charges_e": {"Pb": 0.72, "Sn": 0.71, "Te": -0.71}, "mean_basin_volumes_Å3": {"Pb": 27.4, "Sn": 26.0, "Te": 38.4}}, "structure": {"cell": {"a": 9.016, "b": 12.749, "c": 4.507}, "sites": [["Pb", "2a", 0, 0, 0], ["Sn", "2b", 0.5, 0, 0], ["Sn", "4f", 0.25, 0.25, 0.5], ["Te", "4h", 0.2554, 0, 0.5], ["Te", "4i", 0, 0.2526, 0]], "relaxed_in": "r²SCAN+rVV10", "starting_structure": "a calculated one from the Alexandria database"}, "ground_state": {"method": "r²SCAN+rVV10", "program": "our DFT code", "energy_above_hull_meV_per_atom": 5, "magnetic_order": "none"}, "run_times": {"this_property": ["Our DFT code, r²SCAN+rVV10 single point with Bader charges (8 atoms, 128 k-points): 12 s on 4 vCPUs (AMD EPYC)."]}}